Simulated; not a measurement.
{"formula": "Ir2PdZn4", "space_group": "I4/mmm", "property": "electric field gradients and quadrupole couplings", "method": {"name": "r²SCAN", "program": "our DFT code", "known_error": "These runs use's own PAW data, which differ from the ground state's."}, "notes": ["The gradients are for atoms at rest. Vzz is the tensor's principal value of largest size. A coupling is the size of eQVzz/h, for the isotope's tabulated quadrupole moment Q (Stone, IAEA, INDC(NDS)-0833, 2021).", "Spin–orbit coupling is left out, which can move the gradients at and beside Ir. In our tests it moved some heavy elements' by next to nothing, and Bi's in Bi₂Se₃ by over half."], "caution": "Some of these results are doubtful; see the notes after them.", "values": {"sites": {"Ir": {"Vzz_1e21_V_per_m2": -18.9, "asymmetry": 0.5, "Vzz_axis": "along c", "isotope": "191Ir", "quadrupole_coupling_size_MHz": 372, "highest_NQR_line_MHz": 194}, "Pd": {"Vzz_1e21_V_per_m2": 6.64, "asymmetry": 0.0, "isotope": "105Pd", "quadrupole_coupling_size_MHz": 106, "highest_NQR_line_MHz": 31.8}, "Zn": {"Vzz_1e21_V_per_m2": 8.99, "asymmetry": 0.45, "isotope": "67Zn", "quadrupole_coupling_size_MHz": 26.5, "highest_NQR_line_MHz": 7.67}}}, "structure": {"cell": {"a": 5.955, "c": 5.924}, "sites": [["Ir", "4c", 0, 0.5, 0], ["Pd", "2a", 0, 0, 0], ["Zn", "8f", 0.25, 0.25, 0.25]], "relaxed_in": "r²SCAN", "starting_structure": "a calculated one from the Alexandria database"}, "ground_state": {"method": "r²SCAN", "program": "our DFT code", "energy_above_hull_meV_per_atom": 25, "magnetic_order": "none"}, "notes_on_the_results": {"notes": ["By Löwdin's projections in our DFT code, Ir's d orbitals hold 8.59 electrons, and dxy + dx²−y² − (dxz + dyz)/2 − dz² is +0.16, with z along the axis of Vzz. These counts move charge from anions to cations, so they compare only between sites with like neighbours, and to about 0.03 electron. A positive imbalance makes Vzz more positive, but uneven p orbitals, which aren't counted, often outweigh it.", "The gradient at Pd is what is left of large parts that cancel. In our repeats of gradients over 0.3 × 10²¹ V/m² that passed our other checks, our DFT code's and VASP's sizes differed by over a quarter at 3 of 36 sites of Pd.", "The gradient at Ir is less sure than the known error says.", "At Pd and Zn, a coarser mesh of k-points may change the gradient by up to a quarter, or by 0.04 × 10²¹ V/m² where it is small."]}, "run_times": {"this_property": ["Our DFT code, r²SCAN single point with electric field gradients (7 atoms, 16×16×16 k-mesh): 84 s on 4 vCPUs (Intel Xeon).", "Our DFT code, r²SCAN single point with electric field gradients on a coarser k-mesh as a check (7 atoms, 1,944 k-points): 19 s on 4 vCPUs (Intel Xeon).", "Our DFT code, r²SCAN single point (7 atoms, 864 k-points): 20 s on 4 vCPUs (AMD EPYC).", "Together these used 8.2 vCPU-minutes."]}}